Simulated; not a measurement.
{"formula": "AuTiS2", "space_group": "P6_3/mmc", "property": "effective masses", "method": {"name": "r²SCAN without spin–orbit coupling or phonons, as the bare bands' conductivity masses, averaged over each edge's carriers at 300 K", "program": "The DFT code and BoltzTraP2 26.3.1", "known_error": "We have no test on magnets, whose masses depend strongly on the functional."}, "notes": ["A carrier's mass is the harmonic mean over directions.", "The distance to the next band is the least at one k-point, among the states within 0.1 eV of the edge.", "Spin–orbit coupling on its heavy atoms can change the masses markedly.", "The moments are held in their order, which a real crystal may have lost at 300 K. Another order, even of nearly the same energy, can halve or double a heavy mass.", "Values are capped at 50 mₑ. A heavier mass is only rough, and the interpolation's noise can make it far too light.", "Coordinates of k are in the reciprocal axes of the conventional cell.", "The remaining notes are on the crystal's structure and ground state.", "r²SCAN can choose the wrong magnetic order, or give one to a crystal that really has none."], "caution": "Some of these results are doubtful; see the notes after them.", "structure": {"cell": {"a": 3.422, "c": 15.038}, "sites": [["Au", "2a", 0, 0, 0], ["Ti", "2c", "1/3", "2/3", 0.25], ["S", "4e", 0, 0, 0.1534]], "relaxed_in": "r²SCAN", "starting_structure": "a calculated one from the Alexandria database"}, "values": {"electron_mass_mₑ": 1.6, "electron_masses_by_direction_mₑ": {"in the ab plane": 1.3, "along c": 2.8}, "electron_density_of_states_mass_mₑ": 5.1, "effective_density_of_conduction_states_at_300_K_per_cm3": 2.9e+20, "conduction_bottom_at": "near k = (0.41, 0, 0)", "distance_to_the_next_conduction_band_of_its_spin_eV": 0.66, "hole_mass_mₑ": 0.71, "hole_masses_by_direction_mₑ": {"in the ab plane": 0.48, "along c": "over 50"}, "hole_density_of_states_mass_mₑ": 1.7, "effective_density_of_valence_states_at_300_K_per_cm3": 5.4e+19, "valence_top_at": "H", "distance_to_the_next_valence_band_of_its_spin_eV": 1.14}, "ground_state": {"method": "r²SCAN", "program": "dft", "energy_above_hull_meV_per_atom": 49, "magnetic_order": "antiferromagnetic"}, "notes_on_the_results": {"notes": ["Holes, whose edge lies at H: 0.48 mₑ in the ab plane and 110 along c, with a harmonic mean of 0.71. Their density-of-states mass, with all bands and valleys, is 1.67 mₑ. At the edge's own wavevector, the next band of its spin lies 1.44 eV lower. Among the states within 0.1 eV of the edge, that vertical distance falls to about 1.14 eV.", "HSE06 puts the conduction bottom at H, so the electrons' masses may differ from these.", "The gap of these bands, 0.15 eV, is well under HSE06's, 0.39, but HSE06 can overstate the gaps of such compounds, so either may be the nearer.", "The real crystal may be a metal, without these band edges.", "The remaining notes are on the crystal's structure and ground state.", "Calculated moments can open a gap as narrow as this crystal's in one that is really a metal, as r²SCAN's do in TaSe₂, though a real gap may also be wider."]}, "run_times": {"this_property": ["r²SCAN single point with band energies, 2 runs (8 atoms, 363 k-points, spin-polarised): 20 s (bands at 1 k-point) and 39 s (bands at 38 k-points) on 4 vCPUs (Intel Xeon).", "r²SCAN single point with band energies, 4 runs (8 atoms, 363 k-points, spin-polarised): from 15 s (bands at 245 k-points) to 36 s (bands at 320 k-points) on 16 vCPUs (Intel Xeon), summing to 1.7 min.", "BoltzTraP2, band interpolation and Boltzmann transport (8 atoms, 6 bands, 452 irreducible k-points): 6 s on 4 vCPUs (AMD EPYC).", "Together these used 31 vCPU-minutes."]}}